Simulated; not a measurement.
{"formula": "Zr0.75Hf0.25CuSi2", "space_group": "P4/nmm", "property": "random alloy", "of": {"alloy": "Zr1-xHfxCuSi2", "x": 0.25}, "method": {"name": "r²SCAN on a special quasirandom cell of 64 atoms, at 0 K and without the entropy of mixing", "program": "The DFT code, and icet 4.0 for the arrangement", "known_error": "We have no test on such alloys, and in our tests on eight alloys of two metals, the mixing energy missed the measured or fitted one by 17 meV per atom on average, and by 48 in Cu–Au."}, "notes": ["Neither end member was found to have moments, and the cell was calculated without spin.", "The cell holds only 4 Hf atoms, so it is a rough stand-in for a random alloy.", "The distances are means over each shared site's 12 nearest atoms.", "The formation energy is relative to hcp Hf, ω-Zr (lower in r²SCAN than its usual form), fcc Cu and diamond Si."], "values": {"mixing_energy_meV_per_atom": 0.2, "interaction_parameter_eV_per_shared_site": 0.005, "formation_energy_eV_per_atom": -0.522, "density_g_per_cm3": 6.29, "volume_Å3_per_atom": 15.36, "volume_above_vegards_law_percent": -0.1, "mean_nearest_neighbour_distances_Å": {"Zr–Cu": 3.03, "Zr–Si": 2.79, "Hf–Cu": 3.02, "Hf–Si": 2.77}}, "structure": {"origin_choice": 2, "cell": {"a": 3.685, "c": 9.049}, "sites": [[{"Zr": 0.75, "Hf": 0.25}, "2c", 0.25, 0.25, 0.2649], ["Cu", "2a", 0.75, 0.25, 0], ["Si", "2b", 0.75, 0.25, 0.5], ["Si", "2c", 0.25, 0.25, 0.8325]], "relaxed_in": "r²SCAN", "starting_structure": "one between the relaxed ZrCuSi2 and HfCuSi2, both begun in the structure of ZrCuSi2, which is a calculated one from the Materials Project"}, "ground_state": {"method": "r²SCAN", "program": "dft", "energy_above_hull_meV_per_atom": 23}, "notes_on_the_results": {"notes": ["Among measured and predicted phases the hull is of Zr3Cu4Si6 (I4/mmm), Hf4CuSi4 (C2/m), Si and ZrSi2 (Cmcm), and lies 23 meV per atom below the end members in this structure, from which the mixing energy is taken.", "The mixing energy takes the end members on the cell's own k-points, and would be 0.0 meV per atom with them on their usual meshes. In our tests on small cells of metals, the k-points left errors of up to 4 meV per atom in the mixing energy.", "The structure is the supercell's average, in ZrCuSi2's symmetry, and the atoms lie up to 0.02 Å from its sites. A learned potential took the relaxation's first steps, and DFT finished it."]}, "run_times": {"this_property": ["r²SCAN single point, 5 runs (8 atoms): from 6 s (256 k-points, light settings) to 12 s (726 k-points) on 4 vCPUs (AMD EPYC), summing to 44 s.", "r²SCAN relaxation (8 atoms, 294 k-points, 4 steps): 9 s on 4 vCPUs (AMD EPYC).", "r²SCAN single point with band energies (8 atoms, 384 k-points, bands at 178 k-points): 11 s on 4 vCPUs (AMD EPYC).", "The learned potential PET-MAD, first guess at the structure, which DFT may not use (8 atoms): 14 s on 4 vCPUs (AMD EPYC).", "r²SCAN single point, 7 runs (8 atoms): from 8 s (256 k-points, light settings) to 40 s (960 k-points) on 4 vCPUs (AMD EPYC), summing to 2.2 min.", "r²SCAN single point (64 atoms, 120 k-points): 3.5 min on 16 vCPUs (AMD EPYC).", "r²SCAN relaxation (8 atoms, 294 k-points, 5 steps): 13 s on 4 vCPUs (AMD EPYC).", "r²SCAN relaxation (64 atoms, 48 k-points, 4 steps): 2.8 min on 16 vCPUs (AMD EPYC).", "r²SCAN single point with band energies (8 atoms, 384 k-points, bands at 178 k-points): 17 s on 4 vCPUs (AMD EPYC).", "The learned potential PET-MAD, relaxations of the shaken end members, with the choice of their supercell (64 atoms): 28 s on 4 vCPUs (AMD EPYC).", "icet and the learned potential PET-MAD, search for a special quasirandom structure, and its relaxation to start DFT from (64 atoms): 26 s on 4 vCPUs (AMD EPYC).", "Together these used 2.0 vCPU-hours.", "Its runs, timed or not, include those on its pure end members."]}}